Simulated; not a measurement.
{"material": "Cu₇In₃", "family": "alloyed compounds of solder joints and wire bonds", "design": {"compound": "Cu7In3", "pad_additive": "none", "pad_percent": 10, "solder_additive": "none", "solder_percent": 20}, "formula": "Cu7In3", "started_from": "a measured structure of the plain compound (Koster et al., Acta Crystallographica B 36, 3094, 1980; Crystallography Open Database 2106156)", "space_group_of_that_start": "P-1", "method": "r²SCAN, at 0 K, with the cell and atoms relaxed and without spin–orbit coupling", "check_against_measurements": {"summary": "For plain compounds the change of volume passed its check against diffraction, where differences between two missed by 1.6 percentage points (root mean square, 106 crystals), or 2.1 for those of Fe and Co (19). So did an additive's effect on it in alloys without Fe or Co, missing by 0.8 in 10 series. The heat was compared with calorimetry on 52 crystals, and on 11 additions, whose effects it missed by 3.7 kJ for each mole of atoms, against a bar of 2.5, and the energy above rivals is unchecked.", "properties": {"change of volume": {"bar": "missed, with an error in an additive's effect of 1.01 percentage points in alloys with Fe or Co, the only ones that missed, against a bar of 1 and 1.7 for predicting no change", "least_change_taken_as_resolved": "2.2 percentage points"}, "heat of reaction": {"bar": "missed, with an error in a change of 11 kJ for each mole of atoms, against a bar of 8 and 27 for predicting no change", "least_change_taken_as_resolved": "11.1 kJ/mol of atoms"}}}, "warnings": "The compound is in the lowest of the ordered structures that were tried, which isn't always the one that is known, and it may form only when hot or under pressure. Most measured compounds of Cu, Ni, Fe and Co give out more heat than is calculated, so a positive heat needn't mean that one doesn't form. The rivals are the elements and a list of binary compounds, calculated in the same way, with no solid solutions or ternary compounds. Phonons aren't tested.", "volume_change_on_forming_from_the_solid_elements_percent": -9.4, "heat_of_formation_kJ_per_mole_of_atoms": -3.66, "energy_above_its_rivals_kJ_per_mole_of_atoms": -1.53, "rivals_lowest_mixture_by_shares_of_the_atoms": {"Cu": 0.025, "Cu9In4": 0.975}, "largest_move_of_an_atom_on_relaxing_angstrom": 0.04, "largest_strain_of_the_cells_shape_percent": 0.4, "passes_the_test_of_stability": true, "test_of_stability": "On relaxing, no atom moves by over 0.6 Å and the cell's shape strains by at most 12%. The crystal also lies at most 5 kJ for each mole of atoms above its rivals, or, if the compound without additives already lies above its own rivals, at most 5 kJ more than that.", "volume_cubic_angstrom_per_atom": 14.396, "density_g_per_cm3": 9.104, "structure_before_relaxing": {"cell_angstrom": [[6.724, 0.0, 0.0], [0.035, 9.1259, 0.0], [1.2553, 2.9077, 9.56]], "symbols": ["Cu", "Cu", "Cu", "Cu", "Cu", "Cu", "Cu", "Cu", "Cu", "Cu", "Cu", "Cu", "Cu", "Cu", "Cu", "Cu", "Cu", "Cu", "Cu", "Cu", "Cu", "Cu", "Cu", "Cu", "Cu", "Cu", "Cu", "Cu", "In", "In", "In", "In", "In", "In", "In", "In", "In", "In", "In", "In"], "fractional_positions": [[0.0, 0.0, 0.0], [0.0, 0.0, 0.5], [0.033, 0.981, 0.251], [0.967, 0.019, 0.749], [0.069, 0.765, 0.915], [0.931, 0.235, 0.085], [0.144, 0.24, 0.287], [0.856, 0.76, 0.713], [0.153, 0.572, 0.772], [0.847, 0.428, 0.228], [0.157, 0.541, 0.304], [0.843, 0.459, 0.696], [0.227, 0.45, 0.563], [0.773, 0.55, 0.437], [0.245, 0.857, 0.664], [0.755, 0.143, 0.336], [0.273, 0.15, 0.582], [0.727, 0.85, 0.418], [0.304, 0.145, 0.061], [0.696, 0.855, 0.939], [0.339, 0.002, 0.838], [0.661, 0.998, 0.162], [0.444, 0.706, 0.866], [0.556, 0.294, 0.134], [0.461, 0.694, 0.346], [0.539, 0.306, 0.654], [0.471, 0.413, 0.866], [0.529, 0.587, 0.134], [0.079, 0.72, 0.482], [0.921, 0.28, 0.518], [0.142, 0.265, 0.817], [0.858, 0.735, 0.183], [0.207, 0.472, 0.056], [0.793, 0.528, 0.944], [0.322, 0.836, 0.104], [0.678, 0.164, 0.896], [0.382, 0.006, 0.366], [0.618, 0.994, 0.634], [0.482, 0.364, 0.379], [0.518, 0.636, 0.621]]}, "structure_after_relaxing": {"cell_angstrom": [[6.6797, -0.0108, -0.0145], [0.0202, 9.0664, -0.0214], [1.2218, 2.8646, 9.4993]], "symbols": ["Cu", "Cu", "Cu", "Cu", "Cu", "Cu", "Cu", "Cu", "Cu", "Cu", "Cu", "Cu", "Cu", "Cu", "Cu", "Cu", "Cu", "Cu", "Cu", "Cu", "Cu", "Cu", "Cu", "Cu", "Cu", "Cu", "Cu", "Cu", "In", "In", "In", "In", "In", "In", "In", "In", "In", "In", "In", "In"], "fractional_positions": [[0.0, 0.0, 0.0], [0.0, 0.0, 0.5], [0.0308, 0.98231, 0.24987], [0.9692, 0.01769, 0.75013], [0.06942, 0.76611, 0.91391], [0.93058, 0.23389, 0.08609], [0.14038, 0.23916, 0.28756], [0.85962, 0.76084, 0.71244], [0.15398, 0.57352, 0.77229], [0.84602, 0.42648, 0.22771], [0.15461, 0.53954, 0.3041], [0.84539, 0.46046, 0.6959], [0.22816, 0.45021, 0.56425], [0.77184, 0.54979, 0.43575], [0.24303, 0.85794, 0.66457], [0.75697, 0.14206, 0.33543], [0.27291, 0.15019, 0.58477], [0.72709, 0.84981, 0.41523], [0.3019, 0.14545, 0.06347], [0.6981, 0.85455, 0.93653], [0.33607, -0.00074, 0.83927], [0.66393, 1.00074, 0.16073], [0.43924, 0.70662, 0.86724], [0.56076, 0.29338, 0.13276], [0.45858, 0.69017, 0.34809], [0.54142, 0.30983, 0.65191], [0.47181, 0.41346, 0.86497], [0.52819, 0.58654, 0.13503], [0.07801, 0.71862, 0.48231], [0.92199, 0.28138, 0.51769], [0.14268, 0.26519, 0.81755], [0.85732, 0.73481, 0.18245], [0.20765, 0.4702, 0.05709], [0.79235, 0.5298, 0.94291], [0.32521, 0.83689, 0.10441], [0.67479, 0.16311, 0.89559], [0.38146, 0.00651, 0.36504], [0.61854, 0.99349, 0.63496], [0.47941, 0.36245, 0.3782], [0.52059, 0.63755, 0.6218]]}, "unused_percentage": "Where the design's additive is \"none\", nothing is added, and the percentage beside it has no effect.", "run_times": ["r²SCAN relaxation of the cell (40 atoms): 586 s on 16 vCPUs (AMD EPYC).", "r²SCAN relaxation of the cell (40 atoms): 2,495 s on 60 vCPUs (Intel Xeon).", "r²SCAN bands in the DFT code (40 atoms): 307 s on 60 vCPUs (AMD EPYC)."]}